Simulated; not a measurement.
{"formula": "CrGeVO6", "space_group": "P4_2nm", "property": "orbital make-up of the electronic states", "method": {"name": "r²SCAN+U (U = 1 eV on Cr and 1 eV on V), with Löwdin's projections of the states", "program": "our DFT code", "known_error": "In our tests on eleven compounds of Cr to Ni, VASP's U, which acts on other orbitals than our DFT code's, gave the d states 1 to 9 points more of the valence edge, in one made the lowest empty state another band's, and moved the d states' centre up by up to 0.4 eV and the anion's p down by up to 0.6 in the five where those were compared, while another choice of orbitals often changes a share by 10 to 60% of itself."}, "notes": ["Our DFT code projects the states on free atoms' orbitals, made orthogonal by Löwdin's method, and our own script averages over energy, so counts and shares are approximate.", "A shell's centre is the mean energy of the middle 80% of its filled states, over all its element's atoms, and its marks are the means around their 10% and 90% points. Its count includes its share of the bonds, so a formally empty shell has one too.", "What a shell has below the lowest energy that is counted, as in the 2s bands of N, O and F, is left out, so its count can be short.", "Energies are from the valence-band top, and states are counted down to −12 eV, or −17 for Ge 4s. A shell may have gaps between its marks, so its centre is a mean and needn't be a level. Weight in a distant band can pull a mark far out, and the centre too.", "The U lowers the filled states of the shell that it acts on and raises the empty ones, so these figures depend on its size.", "The shares of the highest filled and the lowest empty state are means over any states that are degenerate with them. Those within 0.3 eV can differ, since a flatter band nearby can outweigh that state.", "The rest of the states lies in shells that aren't named, such as most elements' outer s, or in no orbital, as between the atoms. Most metals' empty p shells aren't projected on, so their neighbours' counts and shares take in part of that weight.", "The remaining notes are on the crystal's structure and ground state.", "In our tests on oxides, the gap in r²SCAN with a U missed measured ones by 0.5 eV on average, and was about as often too wide as too narrow.", "r²SCAN+U can choose the wrong magnetic order, or give one to a crystal that really has none."], "structure": {"cell": {"a": 4.488, "c": 8.626}, "sites": [["Cr", "2a", 0, 0, 0], ["Ge", "2a", 0, 0, 0.3323], ["V", "2a", 0, 0, 0.672], ["O", "4c", 0.1883, 0.1883, 0.4992], ["O", "4c", 0.1975, 0.1975, 0.1714], ["O", "4c", 0.1994, 0.1994, 0.8222]], "relaxed_in": "r²SCAN+U (U = 1 eV on Cr and 1 eV on V)", "starting_structure": "a calculated one from the Alexandria database"}, "values": {"filled_shells": {"Cr 3d": {"electrons_per_atom": 4.0, "centre_eV": -2.35, "lower_mark_eV": -5.6, "upper_mark_eV": -0.3}, "Ge 4s": {"electrons_per_atom": 0.6, "centre_eV": -8.47, "lower_mark_eV": -8.9, "upper_mark_eV": -4.6}, "Ge 4p": {"electrons_per_atom": 0.9, "centre_eV": -5.76, "lower_mark_eV": -6.9, "upper_mark_eV": -3.0}, "V 3d": {"electrons_per_atom": 2.8, "centre_eV": -4.49, "lower_mark_eV": -6.7, "upper_mark_eV": -1.8}, "O 2p": {"electrons_per_atom": 4.9, "centre_eV": -3.65, "lower_mark_eV": -6.6, "upper_mark_eV": -1.3}}, "shares_within_0.3_eV_of_the_valence_band_top_percent": {"Cr 3d": 47, "O 2p": 43, "V 3d": 7, "the rest": 2}, "shares_within_0.3_eV_of_the_conduction_band_bottom_percent": {"V 3d": 74, "O 2p": 17, "Cr 3d": 4, "Ge 4s": 2, "Ge 4p": 1, "the rest": 2}, "shares_of_the_highest_filled_state_percent": {"O 2p": 51, "Cr 3d": 43, "V 3d": 4, "the rest": 2}, "shares_of_the_lowest_empty_state_percent": {"V 3d": 74, "O 2p": 13, "Cr 3d": 6, "Ge 4s": 4, "the rest": 3}}, "ground_state": {"method": "r²SCAN+U", "program": "our DFT code", "energy_above_hull_meV_per_atom": 58, "magnetic_order": "antiferromagnetic"}, "run_times": {"this_property": ["Our DFT code, r²SCAN+U single point with density of states (36 atoms, 5×5×5 k-mesh, 10×10×10 k-mesh for the density of states, spin-polarised): 1.8 min on 16 vCPUs (AMD EPYC)."]}}